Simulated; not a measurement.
{"material": "amorphous Hf₉₀Al₁₀ oxide", "nominal_atomic_percent": {"Al": 3.39, "Hf": 30.51, "O": 66.1}, "how_its_cells_were_made": "The learned potential PET-MAD-S 1.6 cooled 6 melts of about 100 atoms (starting temperature 4000 to 4500 K) at 96 to 260 K/ps, with its pressure corrected to DFT's, to 45% of their starting temperature, and then to 300 K in a few ps. VASP, in r²SCAN+rVV10 without spin, then relaxed each glass's atoms and volume at 0 K. Springs kept the hot anions from pairing. So fast a quench leaves more disorder than a real glass has, and the composition may really crystallise or unmix.", "cell": "Number 2 of 6. One cell's values scatter about the glass's.", "atoms_in_the_cell": {"Al": 2, "Hf": 31, "O": 65}, "structure": {"method": "A learned potential's quench, last relaxed in r²SCAN+rVV10 by our DFT code.", "cubic_cell_side_angstrom": 10.674, "positions_angstrom": {"Al": [[7.93, 1.46, 9.02], [7.31, 9.92, 4.91]], "Hf": [[4.87, 7.83, 6.81], [10.05, 0.0, 6.8], [3.14, 6.27, 2.33], [2.5, 0.1, 0.94], [7.65, 6.92, 4.9], [8.55, 1.27, 1.29], [10.56, 6.32, 3.68], [7.6, 4.67, 8.2], [7.18, 9.15, 8.26], [1.96, 9.27, 7.04], [2.51, 7.31, 9.81], [2.28, 1.83, 6.1], [5.19, 4.99, 5.16], [3.36, 3.15, 3.62], [3.95, 4.1, 7.87], [3.6, 9.66, 3.91], [5.51, 9.57, 0.69], [5.78, 3.38, 0.6], [8.14, 4.44, 2.63], [0.14, 3.45, 8.11], [10.26, 9.43, 10.1], [0.02, 10.22, 3.61], [0.27, 3.19, 2.69], [4.59, 0.68, 8.54], [8.5, 8.32, 1.99], [10.47, 5.89, 10.64], [2.58, 3.83, 0.09], [6.19, 2.1, 6.21], [9.86, 6.9, 7.44], [5.7, 1.2, 3.2], [5.77, 6.42, 10.54]], "O": [[8.75, 2.97, 8.27], [0.16, 8.52, 6.64], [1.49, 2.59, 4.25], [8.99, 8.47, 8.7], [10.07, 1.32, 2.88], [3.36, 8.67, 5.65], [0.2, 1.84, 6.79], [9.32, 3.14, 1.39], [7.09, 4.99, 4.36], [6.79, 7.95, 0.85], [6.34, 1.71, 8.19], [5.27, 9.83, 7.47], [4.16, 2.85, 9.75], [3.61, 1.16, 4.33], [4.28, 5.02, 3.39], [3.37, 3.85, 5.63], [10.34, 5.29, 1.85], [1.86, 10.21, 2.78], [0.01, 5.09, 7.19], [8.46, 6.49, 2.95], [3.04, 5.35, 9.2], [6.89, 0.03, 1.84], [5.52, 10.04, 4.31], [5.97, 4.71, 9.35], [1.8, 6.23, 3.76], [5.4, 2.89, 4.47], [6.04, 7.48, 8.71], [6.48, 10.29, 9.78], [7.89, 6.2, 6.98], [3.82, 8.02, 2.81], [7.17, 1.05, 4.82], [4.4, 5.84, 6.95], [7.05, 2.63, 2.36], [10.38, 8.28, 3.15], [2.16, 3.99, 2.1], [9.2, 10.21, 5.03], [4.5, 2.48, 1.94], [9.8, 4.22, 3.94], [1.54, 9.2, 0.05], [1.82, 6.21, 0.71], [0.61, 7.14, 9.1], [7.22, 2.21, 10.52], [7.6, 8.64, 3.74], [6.92, 5.06, 1.08], [4.32, 2.05, 6.94], [2.14, 3.14, 7.8], [2.79, 0.34, 7.53], [1.23, 10.57, 5.41], [7.16, 8.68, 6.26], [4.33, 5.07, 0.76], [0.49, 10.18, 8.44], [3.18, 8.07, 8.09], [9.66, 7.68, 0.46], [9.2, 0.64, 10.08], [9.62, 6.77, 5.36], [8.26, 0.24, 7.64], [5.59, 6.99, 5.1], [0.69, 4.07, 9.98], [6.22, 4.0, 6.75], [4.26, 7.77, 0.17], [3.96, 10.49, 10.24], [9.55, 10.03, 1.5], [8.97, 5.6, 9.31], [4.31, 10.55, 2.04], [1.83, 1.88, 0.6]]}}, "density": {"method": "The volume that VASP's r²SCAN+rVV10 gave after the learned potential's quench.", "known_error": "It was 4% from the measured density (root mean square) in 45 oxide glasses and dense films.", "g_per_cm3": 9.05}, "thermal_conductivity": {"method": "Calculated by the harmonic theory of Allen and Feldman, in r²SCAN+rVV10 without spin, by our plane-wave PAW DFT code. That relaxed the cell's atoms again at its volume, to 0.003 eV/Å, and found its force constants by perturbation theory, at 500 eV and Γ. They were interpolated to 4×4×4 wavevectors, with the long-ranged forces of the Born charges. A mode's diffusivity sums its couplings to the others by the heat flux, and we gave that sum's delta function a Gaussian's standard deviation of 1.2 meV, which is four spacings of the lower half of the modes. The modes have Bose–Einstein statistics, and the structure is frozen at every temperature. Anharmonicity, the long free paths of sound waves, any electrons' heat and a film's interfaces are left out.", "known_error": "It usually reads low, and it failed its check on films. For about 55 bulk oxide glasses at room temperature, it gave a median 0.8 of the measured value, and 0.65 to 1.1 for eight in ten. About a quarter of those were measured as diffusivities, which we multiplied by our own heat capacities. For 19 oxide and nitride films the median was 0.8 too, but that range was 0.5 to 1.6, and it predicted the changes between one laboratory's films no better than assuming none. In–Zn and In–Ga–Zn oxides read 0.45 to 0.75, and no oxide of Hf or Zr could be checked. Other temperatures are nearly unchecked, and the cold values can be much lower still, as Si₃N₄'s was at 100 K.", "at_300_k_w_per_m_k": 0.827, "along_x_y_and_z_at_300_k_w_per_m_k": [0.86, 0.827, 0.796], "by_temperature_w_per_m_k": {"100 K": 0.407, "150 K": 0.559, "200 K": 0.676, "250 K": 0.764, "300 K": 0.827, "400 K": 0.908, "500 K": 0.954, "600 K": 0.982}}, "dielectric_response": {"method": "Perturbation theory in r²SCAN+rVV10 by our DFT code, on a shifted 2×2×2 mesh, with the ions' part from the harmonic modes at Γ. One soft mode can dominate that part in a cell.", "known_error": "These weren't themselves checked against measurements. In 356 oxide cells both constants were a median 2% above those of a method in VASP, whose static constant erred by about 25% against measured oxides. That one was 1.6 to 1.8 times too high for five of nine films with much La or Zr, and only 0.4 to 0.6 of the four highest measured constants, those of Nb₂O₅, SrTa₂O₆, LaLuO₃ and a bismuth borate.", "electronic_dielectric_constant": 4.25, "static_dielectric_constant": 19.0, "mean_born_charges_e": {"Al": 3.33, "Hf": 4.96, "O": -2.47}}, "notes_on_the_results": {"remarks": ["1 of the 6 melts showed Bragg peaks at first, and ended amorphous only when cooled again, faster."]}, "run_times": ["r²SCAN+rVV10 relaxation, perturbation theory with a field and Allen–Feldman sums in our DFT code (98 atoms): 1,087 s on 16 vCPUs (AMD EPYC)."]}